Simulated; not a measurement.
{"formula": "EuPdTeO6", "space_group": "P312", "property": "Mössbauer parameters", "of": {"nucleus": "151Eu"}, "method": {"name": "r²SCAN", "program": "our DFT code", "known_error": "In our tests its isomer shifts missed 26 measured ones by 1.3 mm/s on average, of a range of 14."}, "notes": ["The parameters are for atoms at rest. Velocities are for the γ ray of 21.54 keV. The coupling is eQVzz, for the ground level's tabulated quadrupole moment Q of +903 mb (Stone, IAEA, INDC(NDS)-0833, 2021).", "The isomer shift is against EuF₃, from the density at the nucleus by a straight line that is fitted to the measured shifts of 26 sites. It spreads the shifts of Eu(II) about half as widely again as they are measured. For Eu(III) it has held only in oxides and a fluoride. Beside Cl and Br, r²SCAN left that ion partly divalent, and its shift 4 mm/s too low. We haven't compared this nucleus's calculated couplings with measured ones.", "Spin–orbit coupling is left out, which can move the gradients at and beside Eu and Te. In our tests it moved some heavy elements' by next to nothing, and Bi's in Bi₂Se₃ by over half.", "The gradients are those of the magnetic state, whose order, uneven filling of the orbitals or slight distortion can give a site a gradient or an asymmetry that the structure's symmetry forbids.", "In a metal, Eu that is really trivalent or of intermediate valence can come out too nearly divalent, with a shift that is several mm/s too low.", "The remaining notes are on the crystal's structure and ground state.", "r²SCAN can make the volume of a compound of divalent Eu 5% too small. It also binds trivalent Eu too weakly, by about 0.6 eV for each Eu atom beyond its usual error, in our test against measurement.", "r²SCAN can give a metal moments that are too large, or that the real one lacks, and can choose the wrong order."], "caution": "The crystal's structure or ground state is in some doubt; see the notes after the results.", "values": {"sites": {"Eu": {"isomer_shift_mm_per_s": -5.0, "quadrupole_coupling_mm_per_s": null}}}, "structure": {"cell": {"a": 5.238, "c": 5.116}, "sites": [["Eu", "1a", 0, 0, 0], ["Pd", "1d", "1/3", "2/3", 0.5], ["Te", "1f", "2/3", "1/3", 0.5], ["O", "6l", 0.3734, 0.0169, 0.713]], "relaxed_in": "r²SCAN", "starting_structure": "a guess, made by putting other elements into another crystal's structure, and relaxing or resizing it with learned potentials"}, "ground_state": {"method": "r²SCAN", "program": "our DFT code", "energy_above_hull_meV_per_atom": 0, "magnetic_order": "ferromagnetic"}, "repeats": [{"of": "a Mössbauer calculation", "report": ["Where the record gives no value, any figure that this repeat has for it isn't a value either.", "Mössbauer parameters of ¹⁵¹Eu, by VASP in r²SCAN, for the crystal at rest. Every atom is held where it was in our DFT code's calculation of the quadrupole splitting.", "Eu: quadrupole coupling eQVzz −11.72 mm/s, from Vzz = −9.33 along c and η = 0.05.", "No quadrupole coupling counts as a value, since the f shell isn't half full, and this calculation can't be relied on for which of its orbitals are filled.", "Vzz is in 10²¹ V/m², and the coupling is for Q = +903 mb, which is the ground level's.", "Spin–orbit coupling is left out, which can move the gradients at and beside Eu and Te.", "The isomer shift couldn't be repeated.", "The number of sites follows from the structure, which the repeat holds, so it isn't checked."]}], "notes_on_the_results": {"notes": ["At Eu the calculation gives a quadrupole coupling eQVzz of −12.36 mm/s, from Vzz = −9.84 at 51° to its shortest bond (to O) and η = 0.22, with Vzz in 10²¹ V/m².", "No quadrupole coupling is given as a value, since the f shell isn't half full, and this calculation can't be relied on for which of its orbitals are filled.", "No hyperfine field is given, since in our tests at Eu and Gd its contact part was 3 to 8 times the whole measured field.", "The remaining notes are on the crystal's structure and ground state.", "Its Eu has a moment of about 6 μB, which marks it as trivalent, or nearly so. The real trivalent ion has no moment in its ground state, since its orbital moment, which is left out here, cancels its spin. r²SCAN also puts its one empty majority-spin 4f level at or just above the Fermi level, which closes any real gap or makes it far too narrow.", "A distortion to a lower symmetry strains the crystal by up to 0.8% and shifts atoms by up to 0.05 Å, which is averaged out in the structure that is given.", "r²SCAN puts europium's filled 4f states too high, which often closes a gap, and then makes its magnetic order unreliable. In that functional the crystal's electrons nearly fill whole bands, so the real one may well be a semiconductor."]}, "run_times": {"this_property": ["Our DFT code, r²SCAN single point with electric field gradients, 2 runs (9 atoms, spin-polarised): 2.3 min (1,584 k-points) and 5.1 min (3,200 k-points) on 16 vCPUs (AMD EPYC)."]}}